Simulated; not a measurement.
{"formula": "Na4AgCl5", "space_group": "Immm", "property": "electric field gradients and quadrupole couplings", "method": {"name": "r²SCAN", "program": "dft", "known_error": "In our tests on 74 crystals, 83 quadrupole couplings of various elements lay typically 10% from the measured ones, and within 25% four times in five, though small ones can be far off."}, "notes": ["The gradients are for atoms at rest. Vzz is the tensor's principal value of largest size. A coupling is the size of eQVzz/h, for the isotope's tabulated quadrupole moment Q (Stone, IAEA, INDC(NDS)-0833, 2021). A site's number counts its element's sites in the structure's order.", "The remaining notes are on the crystal's structure and ground state.", "r²SCAN puts Cu's and Ag's filled d levels too high, so such a compound's gap is typically 1 to 2 eV too narrow, and can close."], "values": {"sites": {"Na1": {"Vzz_1e21_V_per_m2": -0.054, "asymmetry": 0.16, "isotope": "23Na", "quadrupole_coupling_size_MHz": 0.135, "highest_NQR_line_MHz": 0.068}, "Na2": {"Vzz_1e21_V_per_m2": -0.014, "asymmetry": 0.22, "isotope": "23Na", "quadrupole_coupling_size_MHz": 0.036, "highest_NQR_line_MHz": 0.018}, "Ag": {"Vzz_1e21_V_per_m2": 0.42, "asymmetry": 0.7}, "Cl1": {"Vzz_1e21_V_per_m2": 4.85, "asymmetry": 0.04, "Vzz_axis": "along b (towards a neighbouring Ag)", "isotope": "35Cl", "quadrupole_coupling_size_MHz": 9.58, "highest_NQR_line_MHz": 4.79}, "Cl2": {"Vzz_1e21_V_per_m2": -2.48, "asymmetry": 0.14, "Vzz_axis": "along b (towards a neighbouring Na)", "isotope": "35Cl", "quadrupole_coupling_size_MHz": 4.89, "highest_NQR_line_MHz": 2.45}, "Cl3": {"Vzz_1e21_V_per_m2": 0.015, "asymmetry": 0.76, "Vzz_axis": "along b (towards a neighbouring Na)", "isotope": "35Cl", "quadrupole_coupling_size_MHz": 0.03, "highest_NQR_line_MHz": 0.016}}}, "structure": {"cell": {"a": 3.966, "b": 5.591, "c": 19.746}, "sites": [["Na", "4i", 0, 0, 0.1998], ["Na", "4i", 0, 0, 0.401], ["Ag", "2a", 0, 0, 0], ["Cl", "2d", 0.5, 0, 0.5], ["Cl", "4j", 0.5, 0, 0.0993], ["Cl", "4j", 0.5, 0, 0.3002]], "relaxed_in": "r²SCAN", "starting_structure": "a calculated one from the Materials Project"}, "ground_state": {"method": "r²SCAN", "program": "dft", "energy_above_hull_meV_per_atom": 2, "magnetic_order": "none"}, "notes_on_the_results": {"notes": ["By Löwdin's projections, Cl1's p orbital along the axis of Vzz holds 1.87 electrons, and the two across it 1.93 each on average; Cl2's p orbital along the axis of Vzz holds 1.93 electrons, and the two across it 1.90 each on average; Cl3's p orbital along the axis of Vzz holds 1.93 electrons, and the two across it 1.93 each on average. These counts move charge from anions to cations, so they compare only between sites with like neighbours, and to about 0.03 electron. In our tests an imbalance of under 0.2 electron followed the gradient poorly."]}, "run_times": {"this_property": ["r²SCAN single point with electric field gradients (10 atoms, 240 k-points): 16 s on 4 vCPUs (Intel Xeon).", "r²SCAN single point (10 atoms, 240 k-points): 23 s on 4 vCPUs (Intel Xeon).", "Together these used 2.6 vCPU-minutes."]}}